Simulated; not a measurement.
{"formula": "La6Al3Se14", "space_group": "P3", "property": "electric field gradients and quadrupole couplings", "method": {"name": "r²SCAN+rVV10", "program": "dft", "known_error": "In our tests on 74 crystals, 83 quadrupole couplings of various elements lay typically 10% from the measured ones, and within 25% four times in five, though small ones can be far off."}, "notes": ["The gradients are for atoms at rest. Vzz is the tensor's principal value of largest size. A coupling is the size of eQVzz/h, for the isotope's tabulated quadrupole moment Q (Stone, IAEA, INDC(NDS)-0833, 2021). A site's number counts its element's sites in the structure's order."], "caution": "Some of these results are doubtful; see the notes after them.", "structure": {"cell": {"a": 10.626, "c": 6.151}, "sites": [["La", "3d", 0.0339, 0.4742, 0], ["La", "3d", 0.2978, 0.1934, 0.5001], ["Al", "1a", 0, 0, 0.0849], ["Al", "1b", "1/3", "2/3", 0.5896], ["Al", "1c", "2/3", "1/3", 0.7298], ["Se", "1a", 0, 0, 0.7052], ["Se", "1b", "1/3", "2/3", 0.2087], ["Se", "3d", 0.0894, 0.239, 0.2264], ["Se", "3d", 0.186, 0.7584, 0.7302], ["Se", "3d", 0.4306, 0.2416, 0.9622], ["Se", "3d", 0.5185, 0.0959, 0.4986]], "relaxed_in": "r²SCAN+rVV10", "starting_structure": "a calculated one from the Alexandria database"}, "values": {"sites": {"La1": {"Vzz_1e21_V_per_m2": 8.49, "asymmetry": 0.84, "isotope": "139La", "quadrupole_coupling_size_MHz": 42.3, "highest_NQR_line_MHz": 8.38}, "La2": {"Vzz_1e21_V_per_m2": 8.54, "asymmetry": 0.97, "isotope": "139La", "quadrupole_coupling_size_MHz": 42.5, "highest_NQR_line_MHz": 8.19}, "Al1": {"Vzz_1e21_V_per_m2": -0.26, "asymmetry": 0.0, "Vzz_axis": "along c (towards a neighbouring Se)", "isotope": "27Al", "quadrupole_coupling_size_MHz": 0.909, "highest_NQR_line_MHz": 0.273}, "Al2": {"Vzz_1e21_V_per_m2": -0.05, "asymmetry": 0.0, "Vzz_axis": "along c (towards a neighbouring Se)", "isotope": "27Al", "quadrupole_coupling_size_MHz": 0.172, "highest_NQR_line_MHz": 0.052}, "Al3": {"Vzz_1e21_V_per_m2": 0.2, "asymmetry": 0.0, "Vzz_axis": "along c", "isotope": "27Al", "quadrupole_coupling_size_MHz": 0.696, "highest_NQR_line_MHz": 0.209}, "Se1": {"Vzz_1e21_V_per_m2": 12.0, "asymmetry": 0.0}, "Se2": {"Vzz_1e21_V_per_m2": 13.0, "asymmetry": 0.0}, "Se3": {"Vzz_1e21_V_per_m2": 9.67, "asymmetry": 0.05}, "Se4": {"Vzz_1e21_V_per_m2": 9.35, "asymmetry": 0.27}, "Se5": {"Vzz_1e21_V_per_m2": 11.3, "asymmetry": 0.15}, "Se6": {"Vzz_1e21_V_per_m2": 10.8, "asymmetry": 0.27}}}, "ground_state": {"method": "r²SCAN+rVV10", "program": "dft", "energy_above_hull_meV_per_atom": 32, "magnetic_order": "none"}, "notes_on_the_results": {"notes": ["By Löwdin's projections, Al1's p orbital along the axis of Vzz holds 0.59 electrons, and the two across it 0.57 each on average; Al2's p orbital along the axis of Vzz holds 0.59 electrons, and the two across it 0.58 each on average; Al3's p orbital along the axis of Vzz holds 0.58 electrons, and the two across it 0.59 each on average. These counts move charge from anions to cations, so they compare only between sites with like neighbours, and to about 0.03 electron. In our tests an imbalance of under 0.2 electron followed the gradient poorly.", "At La1, La2, Se1, Se2, Se3, Se4, Se5 and Se6, a coarser mesh of k-points may change the gradient by up to a quarter, or by 0.04 × 10²¹ V/m² where it is small.", "Where the asymmetry is near 1, Vzz's sign and axis say little.", "The remaining notes are on the crystal's structure and ground state.", "The ground state's Fermi level lies about 0.3 eV below a gap of about 1.9 eV, with 1 hole between them for every 23 atoms. A functional without exact exchange, or a high symmetry, can spread out a carrier that the real crystal traps."]}, "run_times": {"this_property": ["r²SCAN+rVV10 single point with electric field gradients, 2 runs (23 atoms): 26 s (162 k-points) and 56 s (360 k-points) on 16 vCPUs (AMD EPYC).", "r²SCAN+rVV10 single point (23 atoms, 162 k-points): 47 s on 16 vCPUs (AMD EPYC).", "Together these used 34 vCPU-minutes."]}}